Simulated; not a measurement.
{"formula": "Ag2HgSiS4", "space_group": "I-42m", "property": "band gap under pressure", "method": {"name": "r²SCAN, from cells of slightly less and more volume with the shape and atoms relaxed, at 0 K", "program": "dft", "known_error": "In our tests of r²SCAN on nine mostly stiff crystals without moments, the gap's dE/d ln V was on average 1.0 eV from the measured one and its dE/dP 7 meV per GPa, though a soft crystal's error per GPa can be many times that."}, "notes": ["The slopes leave out spin–orbit coupling, which can change them.", "The remaining notes are on the crystal's structure and ground state.", "r²SCAN puts Cu's and Ag's filled d levels too high, so such a compound's gap is typically 0.6 to 1.1 eV too narrow, and can close."], "caution": "The crystal's structure or ground state is in some doubt; see the notes after the results.", "structure": {"cell": {"a": 5.566, "c": 11.575}, "sites": [["Ag", "4d", 0, 0.5, 0.25], ["Hg", "2a", 0, 0, 0], ["Si", "2b", 0, 0, 0.5], ["S", "8i", 0.2155, 0.2155, 0.3873]], "relaxed_in": "r²SCAN", "starting_structure": "a calculated one, made by putting other elements into a structure from the Materials Project or the Crystallography Open Database and relaxing it with the learned potential PET-OMat"}, "values": {"gap_slope_with_pressure_meV_per_GPa": 43.9, "gap_slope_with_log_volume_eV": -2.77, "least_direct_gap_slope_with_log_volume_eV": -2.4, "hydrostatic_bulk_modulus_GPa": 63.0}, "ground_state": {"method": "r²SCAN", "program": "dft", "energy_above_hull_meV_per_atom": 10, "band_gap_eV": 0.81, "band_gap_with_spin_orbit_eV": 0.81, "magnetic_order": "none"}, "notes_on_the_results": {"notes": ["With 2% less and more volume (steps of 0.02 in ln V), and the shape and atoms relaxed, the pressure changes by +1.32 and −1.20 GPa, which is a bulk modulus of 63.0 GPa. Each 1% of volume changes a by 0.34% and c by 0.32%.", "The r²SCAN gap changes by +56 meV when squeezed and by −55 meV when stretched, so dE/d ln V is −2.77 eV and dE/dP is 43.9 meV per GPa.", "The least direct gap changes by +49 meV when squeezed and by −47 meV when stretched, so its dE/d ln V is −2.40 eV and its dE/dP is 38.0 meV per GPa.", "The remaining notes are on the crystal's structure and ground state.", "The crystal lies 10 meV per atom above another structure of this formula, one built by analogy with a form of Cu₂HgSiS₄, in space group Pmn2_1."]}, "run_times": {"this_property": ["r²SCAN relaxation in a fixed cell, 5 runs (8 atoms, 200 k-points): from 14 s (1 step) to 35 s (3 steps) on 4 vCPUs, summing to 1.9 min.", "r²SCAN single point with band energies, 3 runs (8 atoms, 147 k-points): from 9 s (bands at 41 k-points) to 14 s (bands at 38 k-points) on 4 vCPUs, summing to 37 s.", "Together these used 10 vCPU-minutes."]}}